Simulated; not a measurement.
{"series": "V on Sb's site in different crystals", "what_changes": "the host, in order of its band gap", "about": "These values are gathered from the members' own records, and the series may have further members that aren't given here. A pair of members is compared in the methods that have both. The methods disagree on it if two put it in opposite orders, each by more than any stated margin, and it's otherwise too close to tell if one is within that margin. Signs are counted likewise. A percentage is null where the mean size is within the margin. Agreement between methods doesn't show that they're right.", "quantities": [{"quantity": "the donor level, at which it stops being positive, in eV below the conduction-band bottom", "methods_and_checks": ["Each member is one guest atom in a supercell at one k-point, corrected for the cell's size, and usually by a larger cell in r²SCAN, which in narrow gaps has four. With VASP its structures were searched for in PBEsol and relaxed in r²SCAN, with rVV10 where that is named. The hybrids HSE06 and DD-RSH-CAM, in our DFT code, start mainly from those and from each other's, and r²SCAN's levels are set against HSE06's band edges, so the three aren't independent. Spin–orbit coupling is left out. Where an element has several sites, members may be on different ones. A value that isn't settled is left out, and the members' own records have further doubts. On 104 measured levels r²SCAN was 14% of the gap off on average, which passed our mark. It missed on 3d metals on a site and in Ge. On 105 measured levels HSE06 was 13% of the gap off on average, which passed our mark. It missed on 3d metals on a site, on interstitials and in Ge. On 98 measured levels DD-RSH-CAM was 16% of the gap off on average, which passed our mark. It missed on 3d metals on a site, on interstitials, in Ge, on single acceptors, on interstitial hydrogen and on 3d metals. The tests of the method as it's run here weren't blind: the calculation, and our rules for which values count, were refined after results on those cases had been seen, though nothing was fitted to them. In earlier blind tests against measurement, all three passed our mark on hydrogen and missed it on single donors, and r²SCAN passed it on 3d metals and missed it on single acceptors. A level in the gap is never negative, so the tally of signs says nothing here."], "members": [{"member": "Sb2Te3 (R-3m)", "note": "None is counted, though there may be one, in each method."}, {"member": "BiSbTe3 (P2/m)", "note": "None was found in r²SCAN+rVV10. None is counted, though there may be one, in HSE06 and DD-RSH-CAM."}, {"member": "Sb2Se3 (Pnma)", "note": "None was found in DD-RSH-CAM.", "r²SCAN+rVV10": 0.83, "HSE06": 1.16}, {"member": "Sb2S3 (Pnma)", "note": "None is counted, though there may be one, in DD-RSH-CAM.", "r²SCAN+rVV10": 1.07, "HSE06": 1.39}], "agreement": {"margin": 0.05, "HSE06 against r²SCAN+rVV10": {"on_each_member's_sign": {"agree": 2, "disagree": 0}, "on_each_pair's_order": {"agree": 1, "disagree": 0}, "mean_difference": 0.325, "mean_absolute_difference_as_percent_of_the_mean_size": 34.2, "mean_absolute_difference_in_changes_between_members_as_percent_of_their_mean_size": 4.2}}}, {"quantity": "formation energy from the elements at 0 K, with the Fermi level in mid-gap, in eV", "methods_and_checks": ["The guest comes from its element at 0 K, and any atom that it replaces returns to its own, so no compound limits their chemical potentials. The Fermi level is in the middle of HSE06's gap, and each method has its own lowest charge there. The elements have r²SCAN's structures and magnetic orders in each method, but for weak moments and moves worth under 0.05 eV, and any change that r²SCAN found in a larger supercell is added in each. Unless it's noted otherwise, the r²SCAN and rev-vdW-DF2 values are VASP's, shifted by our DFT code's difference from it on single points in r²SCAN. The HSE06 value comes from the same code and supercells as its levels, with no dispersion forces. The rev-vdW-DF2 value comes from single points in VASP on r²SCAN's structures and spins, at each charge within 0.5 eV of the lowest in r²SCAN. HSE06's and rev-vdW-DF2's formation energies haven't been checked against measurements."], "members": [{"member": "Sb2Te3 (R-3m)", "r²SCAN+rVV10": -1.02, "rev-vdW-DF2": -0.17}, {"member": "BiSbTe3 (P2/m)", "r²SCAN+rVV10": -0.76, "rev-vdW-DF2": 0.14}, {"member": "Sb2Se3 (Pnma)", "note": "The charge in mid-gap is 0 in r²SCAN+rVV10, −1 in HSE06, +1 in rev-vdW-DF2. HSE06's value rests on elemental V, and a hybrid is poorly suited to a metal with partly filled d bands.", "r²SCAN+rVV10": -0.94, "HSE06": -1.77, "rev-vdW-DF2": -0.34}, {"member": "Sb2S3 (Pnma)", "note": "The charge in mid-gap is 0 in r²SCAN+rVV10, 0 in HSE06, +1 in rev-vdW-DF2. HSE06's value rests on elemental V, and a hybrid is poorly suited to a metal with partly filled d bands.", "r²SCAN+rVV10": -1.46, "HSE06": -2.26, "rev-vdW-DF2": -0.79}], "agreement": {"margin": 0.1, "all methods": {"on_each_member's_sign": {"agree": 3, "disagree": 1}, "on_each_pair's_order": {"agree": 5, "disagree": 0, "too_close_to_tell": 1}}, "rev-vdW-DF2 against r²SCAN+rVV10": {"on_each_member's_sign": {"agree": 3, "disagree": 1}, "on_each_pair's_order": {"agree": 5, "disagree": 0, "too_close_to_tell": 1}, "mean_difference": 0.755, "mean_absolute_difference_as_percent_of_the_mean_size": 72.2, "mean_absolute_difference_in_changes_between_members_as_percent_of_their_mean_size": 49.5}, "HSE06 against r²SCAN+rVV10": {"on_each_member's_sign": {"agree": 2, "disagree": 0}, "on_each_pair's_order": {"agree": 1, "disagree": 0}, "mean_difference": -0.815, "mean_absolute_difference_as_percent_of_the_mean_size": 67.9, "mean_absolute_difference_in_changes_between_members_as_percent_of_their_mean_size": 5.8}}}, {"quantity": "the acceptor level, at which it turns negative, in eV above the valence-band top", "methods_and_checks": ["Each member is one guest atom in a supercell at one k-point, corrected for the cell's size, and usually by a larger cell in r²SCAN, which in narrow gaps has four. With VASP its structures were searched for in PBEsol and relaxed in r²SCAN, with rVV10 where that is named. The hybrids HSE06 and DD-RSH-CAM, in our DFT code, start mainly from those and from each other's, and r²SCAN's levels are set against HSE06's band edges, so the three aren't independent. Spin–orbit coupling is left out. Where an element has several sites, members may be on different ones. A value that isn't settled is left out, and the members' own records have further doubts. On 104 measured levels r²SCAN was 14% of the gap off on average, which passed our mark. It missed on 3d metals on a site and in Ge. On 105 measured levels HSE06 was 13% of the gap off on average, which passed our mark. It missed on 3d metals on a site, on interstitials and in Ge. On 98 measured levels DD-RSH-CAM was 16% of the gap off on average, which passed our mark. It missed on 3d metals on a site, on interstitials, in Ge, on single acceptors, on interstitial hydrogen and on 3d metals. The tests of the method as it's run here weren't blind: the calculation, and our rules for which values count, were refined after results on those cases had been seen, though nothing was fitted to them. In earlier blind tests against measurement, all three passed our mark on hydrogen and missed it on single donors, and r²SCAN passed it on 3d metals and missed it on single acceptors. A level in the gap is never negative, so the tally of signs says nothing here."], "members": [{"member": "BiSbTe3 (P2/m)", "note": "It isn't settled in HSE06 and DD-RSH-CAM.", "r²SCAN+rVV10": 0.09}, {"member": "Sb2Se3 (Pnma)", "r²SCAN+rVV10": 0.83, "HSE06": 0.68, "DD-RSH-CAM": 0.44}, {"member": "Sb2S3 (Pnma)", "r²SCAN+rVV10": 1.09, "HSE06": 0.93, "DD-RSH-CAM": 0.73}], "agreement": {"margin": 0.05, "all methods": {"on_each_member's_sign": {"agree": 2, "disagree": 0}, "on_each_pair's_order": {"agree": 1, "disagree": 0}}, "HSE06 against r²SCAN+rVV10": {"on_each_member's_sign": {"agree": 2, "disagree": 0}, "on_each_pair's_order": {"agree": 1, "disagree": 0}, "mean_difference": -0.155, "mean_absolute_difference_as_percent_of_the_mean_size": 16.1, "mean_absolute_difference_in_changes_between_members_as_percent_of_their_mean_size": 3.8}, "DD-RSH-CAM against r²SCAN+rVV10": {"on_each_member's_sign": {"agree": 2, "disagree": 0}, "on_each_pair's_order": {"agree": 1, "disagree": 0}, "mean_difference": -0.375, "mean_absolute_difference_as_percent_of_the_mean_size": 39.1, "mean_absolute_difference_in_changes_between_members_as_percent_of_their_mean_size": 11.5}}}]}